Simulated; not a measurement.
{"formula": "SrIr4Si2", "space_group": "P4_2/mnm", "property": "relaxed structure and formation energy", "method": {"name": "r²SCAN", "program": "our DFT code", "known_error": "On alloys and other crystals with few anions or none in our tests, it missed measured formation enthalpies by 0.05 eV per atom and volumes by 1.5% on average. Its competing phases and elements may have used any of our builds. Put on one zero, their energies agreed within 0.13 meV per atom in nine of ten, but about one magnetic run in fifty ended in another state."}, "notes": ["A learned potential took the relaxation's first steps, and DFT finished it. No distortion of lower symmetry was looked for, except any that an order of spins or orbitals brings, so the crystal may be unstable against one.", "The values with spin–orbit coupling rest on a further run, with no atom moved. All the others leave it out. In our tests on six compounds, our DFT code and VASP differed by 0.01 eV per atom on average in the coupling's effect on the formation energy.", "The hull is built from a list of measured and predicted phases of these elements, in the same method. Most of those were relaxed by a learned potential and then loosely by DFT, which in a few left the potential's cell as it was.", "In our tests the cohesive energies of 22 transition metals missed by 0.4 eV per atom on average, and a compound carries its elements' errors in proportion.", "The states at the Fermi level are averaged over about 0.1 eV.", "The formation energy is relative to fcc Sr (ferromagnetic in r²SCAN, unlike the real metal; the moments lower that metal by about 8 meV per Sr atom), fcc Ir and diamond Si.", "Our list of phases has no other structure of this formula, so none was compared."], "structure": {"cell": {"a": 7.686, "c": 3.835}, "sites": [["Sr", "2a", 0, 0, 0], ["Ir", "8i", 0.1593, 0.5764, 0], ["Si", "4f", 0.2729, 0.2729, 0]], "relaxed_in": "r²SCAN", "before_relaxation": {"source": "a calculated one from the Alexandria database", "space_group": "P4_2/mnm", "cell": {"a": 7.73, "c": 3.869}, "sites": [["Sr", "2a", 0, 0, 0], ["Ir", "8i", 0.1589, 0.5771, 0], ["Si", "4f", 0.2728, 0.2728, 0]]}}, "values": {"formation_energy_eV_per_atom": -0.638, "energy_above_hull_meV_per_atom": 83, "cohesive_energy_eV_per_atom": 6.3, "band_gap_eV": 0.0, "states_at_fermi_level_per_eV_per_atom": 0.41, "unenhanced_sommerfeld_coefficient_mJ_per_K2_per_mol_of_atoms": 0.97, "density_g_per_cm3": 13.38, "volume_Å3_per_atom": 16.18, "magnetic_order": "none", "formation_energy_with_spin_orbit_eV_per_atom": -0.627, "band_gap_with_spin_orbit_eV": 0.0, "states_at_fermi_level_with_spin_orbit_per_eV_per_atom": 0.45, "dimensions_of_bonding": 3, "is_polar": false, "nearest_neighbours_Å": {"Ir–Si": 2.49, "Sr–Si": 2.97}, "neighbours": {"Sr": "6 Si (2 at 2.97 and 4 at 3.13 Å) and 12 Ir (8 at 3.30 and 4 at 3.48 Å)", "Ir": "3 Si (1 at 2.49 and 2 at 2.50 Å), 6 Ir (4 at 2.71, 1 at 2.72 and 1 at 2.87 Å) and 3 Sr (2 at 3.30 and 1 at 3.48 Å)", "Si": "6 Ir (2 at 2.49 and 4 at 2.50 Å) and 3 Sr (1 at 2.97 and 2 at 3.13 Å)"}, "shortest_distances_of_other_pairs_Å": {"Sr–Sr": 3.84, "Si–Si": 3.84}, "lowest_mixture_of_other_formulas": [{"formula": "SrIr3Si2", "space_group": "Imma", "share_of_atoms": 0.857, "formation_energy_eV_per_atom": -0.841, "structure_is_by_analogy": true}, {"formula": "Ir", "share_of_atoms": 0.143}], "energy_above_that_mixture_meV_per_atom": 83}, "notes_on_the_results": {"notes": ["No lower state came from starting with parallel spins."]}, "run_times": {"relaxation_and_ground_state": ["The learned potential PET-MAD, first guess at the structure, which DFT may not use (14 atoms): 14 s on 4 vCPUs (AMD EPYC).", "Our DFT code, r²SCAN single point, 5 runs (14 atoms): from 15 s (54 k-points, spin-polarised) to 28 s (400 k-points) on 4 vCPUs (Intel Xeon), summing to 1.8 min.", "Our DFT code, r²SCAN relaxation (14 atoms, 160 k-points, 6 steps): 12 s on 16 vCPUs (Intel Xeon).", "Our DFT code, r²SCAN single point with band energies (14 atoms, 192 k-points, bands at 119 k-points): 19 s on 16 vCPUs (Intel Xeon).", "Our DFT code, r²SCAN single point with density of states (14 atoms, 108 k-points, 864-point k-mesh for the density of states): 14 s on 16 vCPUs (Intel Xeon).", "Our DFT code, r²SCAN+SOC single point with density of states (14 atoms, 108 k-points, 864-point k-mesh for the density of states): 50 s on 16 vCPUs (Intel Xeon).", "Together these used 34 vCPU-minutes."]}}